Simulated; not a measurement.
{"formula": "BiScO3", "space_group": "C2/c", "property": "point defect", "of": {"defect": "F on O's site", "site": ["O", "8f", 0.1474, 0.0317, 0.8344]}, "method": {"name": "HSE06 supercell at one k-point, with the atoms held where r²SCAN left them after a search in PBEsol, and corrected for its size", "program": "VASP 6.6.1, with our DFT code for the band gap and the permittivities, and pydefect 0.10.1 for the correction", "known_error": "Twenty donors' levels were 0.13 eV from measured ones on average, but the eight deeper than 0.1 eV were 0.3 off and the worst 1.2."}, "notes": ["Only the nearest neighbours are listed, so longer bonds may be left out.", "In such a compound of Bi, HSE06's gap may be too wide as well as too narrow, and the levels' depths err with it.", "The remaining notes are on the crystal's structure and ground state.", "With spin–orbit coupling a gap in r²SCAN is usually too narrow, so it needn't be nearer the real one than the gap without."], "caution": "Some of these results are doubtful; see the notes after them.", "values": {"host_band_gap_eV": 3.89, "stable_charges": null, "transition_levels": [{"charges": "+1/-1", "above_valence_band_eV": null, "below_conduction_band_eV": null}]}, "structure": {"cell": {"a": 9.889, "b": 5.834, "c": 10.063, "beta": 108.47}, "sites": [["Bi", "8f", 0.1354, 0.1826, 0.6337], ["Sc", "4c", 0.25, 0.25, 0], ["Sc", "4e", 0, 0.2479, 0.25], ["O", "8f", 0.0809, 0.182, 0.082], ["O", "8f", 0.1474, 0.0317, 0.8344], ["O", "8f", 0.1602, 0.4642, 0.3673]], "relaxed_in": "r²SCAN", "starting_structure": "a calculated one from the Materials Project"}, "ground_state": {"method": "r²SCAN", "program": "our DFT code", "energy_above_hull_meV_per_atom": 25, "magnetic_order": "none"}, "notes_on_the_results": {"notes": ["Charges from +1 to −1 were calculated, in a supercell of 60 atoms whose images lie 9.9 Å apart. There, at one mean-value k-point, away from Γ, VASP relaxed eleven defect structures with PBEsol, and then, with r²SCAN, the best at each charge that the defect held. A relaxation stops, often at its first step in the second functional, once it is predicted to gain under 4 meV more in the first or 8 meV in the second, and that gain is counted. One that runs out of steps may have up to 50 meV left. The size correction (after Kumagai and Oba) uses a static permittivity of 22 to 55 by axis. Of three sites it is on the one that is lowest at a charge of +1, by 0.13 and 0.14 eV in PBEsol. Its other charges were started only there, and on another site its levels may differ. Of the six sites that O has, only three were calculated.", "VASP then ran HSE06 on four of the defect's structures and on the perfect cell, with the atoms held. Those are the states that were stable in r²SCAN or might become so, and the hybrid hasn't tested any other charge. The valence-band top is the perfect cell's highest level, moved by r²SCAN's step from its k-point to the true top, and the gap of 3.9 eV is HSE06's by our DFT code. These values leave out spin–orbit coupling, which narrows the ground state's gap by 0.28 eV.", "As the Fermi level rises through the gap, the defect's charge seems to go from +1 to −1. (+1/−1) isn't settled: at a charge of 0, the study in r²SCAN, with self-interaction taken out, traps its electron, and the hybrid binds it less than that study does, and by under 0.6 eV if at all, on a structure from that study. Whatever that state's energy, the charges +1 and −1 cross 3.62 eV above the valence-band top and 0.27 eV below the conduction-band bottom, so the donor level is at least that deep. The charge of −1 may not be stable at all, since the state at a charge of 0 may lie lower.", "Counting from the valence-band top, the study from r²SCAN's energies, in the same gap, has (+1/0) at 3.49 eV; (0/−1) unsettled at 3.57 eV. That study's energy at a charge of 0 isn't plain r²SCAN's, whose self-interaction tends to spread a carrier. The trapped electron's energy is taken from its orbital, as calculated in the same structure without that carrier.", "At a charge of +1, it has 2 Sc at 2.15 to 2.24 Å, where O had 2 Sc at 2.09 to 2.17 Å and 1 Bi at 2.17 Å (of which 1 Bi is now 2.68 Å away). At a charge of −1, it has 2 Sc at 2.14 to 2.17 Å, where O had 2 Sc at 2.09 to 2.17 Å and 1 Bi at 2.17 Å (of which 1 Bi is now 2.90 Å away).", "With self-interaction taken out, the study in r²SCAN traps an electron 0.40 eV from the conduction-band bottom, at a charge of 0. Methods can differ by half an eV or more on such a carrier, even on one structure.", "These further numbers aren't settled. A state at a charge of 0 isn't counted, since a carrier is bound less than in r²SCAN with its self-interaction taken out. If it is counted, then by HSE06's own states, at +1, 0 and −1, the metastable (+1/0) lies 0.06 eV below the conduction-band bottom.", "The remaining notes are on the crystal's structure and ground state.", "The crystal's relaxation began in space group Cc with 20 atoms in the primitive cell, and ended within 0.03 Å of the higher symmetry of space group C2/c.", "Without spin–orbit coupling, a wide gap in r²SCAN of an oxide of Bi is typically within about 10% of the measured edge of absorption."]}, "run_times": {"this_property": ["Our DFT code, r²SCAN single point (20 atoms, 32 k-points): 11 s on 4 vCPUs (AMD EPYC).", "Our DFT code, r²SCAN single point (20 atoms, 192 k-points): 18 s on 16 vCPUs (AMD EPYC).", "Our DFT code, HSE06 single point with band energies (20 atoms, 24 k-points, bands at 1 k-point): 76 s on 16 vCPUs (AMD EPYC).", "Our DFT code, r²SCAN single point with band energies (20 atoms, 64 k-points, bands at 4 k-points): 17 s on 4 vCPUs (AMD EPYC).", "Our DFT code, r²SCAN DFPT Γ-point phonons, permittivity and Born charges with their ground state (20 atoms, 32 k-points, further k-points of its own for the field's response): 2.5 min on 4 vCPUs (AMD EPYC 9R45).", "Our DFT code, r²SCAN DFPT Γ-point phonons with their ground state (20 atoms, 147 k-points): 7 s on one H100 GPU.", "pydefect, finite-size charge corrections, 15 runs: 2 to 4 s each on 4 vCPUs, summing to 38 s.", "Its runs, timed or not, include those on the perfect crystal, and the semilocal search for the defect's structures."]}}